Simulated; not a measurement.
{"formula": "CaYIr", "space_group": "C2/m", "property": "optical response and colour of a metal", "method": {"name": "r²SCAN", "program": "dft", "known_error": "In our tests on 21 metals, its reflectance near 633 nm missed the measured one by 4 percentage points in the median, but by 19 to 28 in copper, TiN and AuAl₂, and in an earlier test by 38 in VN."}, "notes": ["The spectrum is that of independent particles, without local fields or spin–orbit coupling. The free electrons' damping isn't calculated, but taken as 0.1 eV. The transitions between bands are smeared by 0.1 eV, and their lifetimes, which would smooth peaks and dips, are left out.", "A reflectance is a flat surface's at normal incidence, and the colour is that of its mirror reflection in daylight. They and ε are means over polarisations. The film is free-standing and has that mean ε, and the sunlight is AM1.5G. The sphere is far smaller than the wavelength, and a value for a range is a mean over photon energy. The dip is the lowest clear local minimum from 390 to 750 nm, and its place is only rough.", "The lowest plasmon is taken as the first energy at which ε₁ rises through zero with an ε₂ under 2, or under 5 if that zero is sharp. The strongest peak of energy loss can lie far higher. Over 8 eV ε₁ often grazes zero, so the plasmon can be many eV wide, and another zero could have counted. Its energy hasn't been tested against measurement."], "structure": {"cell": {"a": 11.946, "b": 4.099, "c": 8.126, "beta": 126.6}, "sites": [["Ca", "4i", 0.0767, 0, 0.365], ["Y", "4i", 0.3118, 0, 0.908], ["Ir", "4i", 0.3776, 0, 0.3145]], "relaxed_in": "r²SCAN", "starting_structure": "a calculated one from the Alexandria database"}, "values": {"unscreened_plasma_energy_of_free_electrons_eV": 2.99, "least_unscreened_plasma_energy_over_polarisations_eV": 2.71, "polarisation_of_plasmon_and_onset": "in the direction in which the crystal conducts best", "lowest_plasmon_eV": 10.84, "interband_onset_eV": null, "reflectance_percent": {"450 nm": 48, "550 nm": 46, "633 nm": 51, "650 nm": 51}, "permittivity_at_633_nm": {"ε1": 0.36, "ε2": 16}, "dip_in_reflectance": {"wavelength_nm": 520, "reflectance_percent": 44}, "interband_ε2": {"0.5 eV": 29, "0.75 eV": 28, "1 eV": 22, "1.25 eV": 20, "1.5 eV": 19, "2 eV": 16, "3 eV": 12, "5 eV": 5.7}, "colour_CIELAB": {"L*": 74, "a*": 4, "b*": 0, "C*": 4}, "sunlight_absorbed_by_an_opaque_piece_percent": 49, "daylight_through_a_10_nm_film_percent": 31, "width_of_hyperbolic_range_eV": 0.0, "absorption_of_a_small_sphere_in_water_um2_per_um3": {"400 to 700 nm": 18, "700 to 1350 nm": 6.1}, "mean_interband_ε2_from_800_to_2500_nm": 23}, "ground_state": {"method": "r²SCAN", "program": "dft", "energy_above_hull_meV_per_atom": 62, "magnetic_order": "none"}, "notes_on_the_results": {"notes": ["The free electrons' plasma energy is 2.99 eV (3.5 nearly perpendicular to the bc plane, 2.7 at 6° from c and 2.7 along b). The plasmon is given for light polarised in the direction in which the crystal conducts best. That polarisation's ε₁ first rises through zero at 0.92 eV, but with an ε₂ of 30 that is too damped to count as a plasmon. The lowest zero that is sharp, or has little loss, is the plasmon at 10.84 eV.", "For light polarised in the direction in which the crystal conducts best, the ε₂ of the transitions between bands is already over 1 at 0.3 eV, the lowest energy that is looked at, so no onset is given. A clear window, in which it stays under 1 just above the plasmon, is looked for only where the plasmon lies under 5 eV.", "At 633 nm, by axis, ε is −3.4 + 14i at 18° from a, 0.02 + 19i at 19° from c and 4.5 + 16i along b. Depending on the polarisation, the reflectance runs from 46 to 55%, a contrast of 10 points by the unrounded values.", "The absorption of a small sphere of it in water has no strong, clear peak between 0.5 and 5 eV, but rises to 78 μm² per μm³ by 5 eV. The sphere's plasmon needs ε₁ near −3.5 and a small ε₂.", "From 2.44 eV to 3.99 eV, ε₁ is negative for one polarisation and positive for another, and that is the widest of several such stretches. But to count as hyperbolic it has to be larger in size than ε₂ in both, and no such range is 0.05 eV wide. Within that stretch it comes nearest at 2.66 eV, where ε is −3.5 + 17i perpendicular to the ab plane and 3.2 + 15i along b."]}, "run_times": {"this_property": ["r²SCAN single point with independent-particle optics (6 atoms, 432 k-points, 216-point k-mesh for the optics, 114 bands, k·p interpolation between the k-points): 50 s on 4 vCPUs (AMD EPYC)."]}}